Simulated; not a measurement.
{"formula": "Pb", "space_group": "Fm-3m", "property": "relaxed structure and ground state", "method": {"name": "revPBE", "program": "dft", "in_general": "The crystal is relaxed with density functional theory in a plane-wave PAW code, using revPBE, a GGA functional, with spin. DFT starts from a learned potential's guess (PET-MAD or PET-OMat) where that lies near the starting structure, and from the starting structure too where the guess goes far. A few collinear magnetic orders are tried wherever a moment survives, and the relaxation keeps the starting symmetry unless such an order lowers it. All this is at 0 K, for perfectly ordered crystals, without zero-point energy, spin–orbit coupling, a Hubbard U or long-range dispersion forces."}, "values": {"volume_Å3_per_atom": 32.94, "density_g_per_cm3": 10.45, "formation_energy_eV_per_atom": 0.0, "band_gap_eV": 0.0, "magnetic_order": "none"}, "structure": {"cell": {"a": 5.088}, "sites": [["Pb", "4a", 0, 0, 0]], "relaxed_in": "revPBE", "starting_structure": "a measured one from the Crystallography Open Database", "before_relaxation": {"space_group": "Fm-3m", "cell": {"a": 4.95}, "sites": [["Pb", "4a", 0, 0, 0]]}}, "measured": ["Measured at an unlisted temperature: a = 4.950 Å (Bouad et al., Journal of Solid State Chemistry 173, 189, 2003; COD 1531228). The relaxed volume is 8.6% larger."], "notes_on_the_results": {"notes": ["Relaxed Pb: space group Fm-3m, 1 atom in the primitive cell, 32.94 Å³ per atom, 10.45 g/cm³", "Neighbours: Pb has 12 Pb at 3.60 Å [cuboctahedron].", "Formation energy: 0.000 eV per atom, from fcc Pb (space group Fm-3m).", "Magnetism: no moments survive from a start with parallel spins.", "Band gap (revPBE): none, so it is a metal. The density of states at the Fermi level, averaged over about 0.1 eV, is 0.55 per eV per atom."]}, "run_times": {"this_calculation": ["revPBE single point (1 atom, 7×7×7 k-mesh, spin-polarised): 2 s on 4 vCPUs (AMD EPYC).", "revPBE relaxation, 2 runs (1 atom): 3 s (19×19×19 k-mesh, 2 steps) and 4 s (14×14×14 k-mesh, 5 steps) on 4 vCPUs (AMD EPYC).", "revPBE single point with band energies (1 atom, 11×11×11 k-mesh, bands at 199 k-points): 2 s on 4 vCPUs (Intel Xeon).", "Together these used 44 vCPU-seconds."]}}